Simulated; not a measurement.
{"formula": "AgSbO3", "space_group": "R-3", "property": "electric field gradients and quadrupole couplings", "method": {"name": "r²SCAN", "program": "dft", "known_error": "In our tests on 74 crystals, 83 quadrupole couplings of various elements lay typically 10% from the measured ones, and within 25% four times in five, though small ones can be far off."}, "notes": ["The gradients are for atoms at rest. Vzz is the tensor's principal value of largest size. A coupling is the size of eQVzz/h, for the isotope's tabulated quadrupole moment Q (Stone, IAEA, INDC(NDS)-0833, 2021).", "Spin–orbit coupling is left out, which can move the gradients at and beside Sb. In our tests it moved some heavy elements' by next to nothing, and Bi's in Bi₂Se₃ by over half.", "The remaining notes are on the crystal's structure and ground state.", "A real form can lie above another if it is made at high pressure or temperature. DFT can also misrank two forms, as r²SCAN puts rutile above anatase, and hcp Co above bcc.", "r²SCAN puts Cu's and Ag's filled d levels too high, so such a compound's gap is typically 0.8 to 1.5 eV too narrow, and can close."], "structure": {"cell": {"a": 5.341, "c": 16.773}, "sites": [["Ag", "6c", 0, 0, 0.1392], ["Sb", "6c", 0, 0, 0.3371], ["O", "18f", 0.0068, 0.3883, 0.9333]], "relaxed_in": "r²SCAN", "starting_structure": "a calculated one from the Materials Project"}, "values": {"sites": {"Ag": {"Vzz_1e21_V_per_m2": -0.15, "asymmetry": 0.0}, "Sb": {"Vzz_1e21_V_per_m2": 3.93, "asymmetry": 0.0, "Vzz_axis": "along c", "isotope": "121Sb", "quadrupole_coupling_size_MHz": 51.6, "highest_NQR_line_MHz": 15.5}, "O": {"Vzz_1e21_V_per_m2": -9.0, "asymmetry": 0.75, "isotope": "17O", "quadrupole_coupling_size_MHz": 5.57, "highest_NQR_line_MHz": 1.54}}}, "ground_state": {"method": "r²SCAN", "program": "dft", "energy_above_hull_meV_per_atom": 19, "magnetic_order": "none"}, "notes_on_the_results": {"notes": ["By Löwdin's projections, Sb's p orbital along the axis of Vzz holds 0.58 electrons, and the two across it 0.59 each on average. These counts move charge from anions to cations, so they compare only between sites with like neighbours, and to about 0.03 electron. In our tests an imbalance of under 0.2 electron followed the gradient poorly.", "The remaining notes are on the crystal's structure and ground state.", "The crystal lies 19 meV per atom above another structure of this formula, a measured one (COD 4336321) in space group Fd-3m."]}, "run_times": {"this_property": ["r²SCAN single point with electric field gradients (10 atoms, 320 k-points): 7 s on 4 vCPUs (AMD EPYC).", "r²SCAN single point (10 atoms, 320 k-points): 27 s on 4 vCPUs (Intel Xeon).", "Together these used 2.3 vCPU-minutes."]}}